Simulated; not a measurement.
{"formula": "Zr2CuAu", "space_group": "Pmma", "property": "orbital make-up of the electronic states", "method": {"name": "r²SCAN, with Löwdin's projections of the states", "program": "our DFT code", "known_error": "In our tests on 61 crystals, our DFT code and VASP agreed within 0.05 eV on a centre and 1 point on a share nine times in ten, but another choice of orbitals often changes a share by 10 to 60% of itself, and typically moves a centre by 0.1 eV, or by 0.3 for an early metal's d and 0.7 for a metal's p."}, "notes": ["Our DFT code projects the states on free atoms' orbitals, made orthogonal by Löwdin's method, and our own script averages over energy, so counts and shares are approximate.", "A shell's centre is the mean energy of the middle 80% of its filled states, over all its element's atoms, and its marks are the means around their 10% and 90% points. Its count includes its share of the bonds, so a formally empty shell has one too.", "Energies are from the Fermi level, and states are counted down to −12 eV, or −17 for Zr 4d. A shell may have gaps between its marks, so its centre is a mean and needn't be a level. Weight in a distant band can pull a mark far out, and the centre too.", "Densities of states are of both spins, and are converged to about 5%, except beside narrow peaks and in dips. Those at the Fermi level are averaged over about 0.1 eV, so beside a steep edge they take in its tail.", "The rest of the states lies in shells that aren't named, such as most elements' outer s, or in no orbital, as between the atoms. Most metals' empty p shells aren't projected on, so their neighbours' counts and shares take in part of that weight.", "These states are calculated without spin–orbit coupling, which would split Au 5d."], "values": {"filled_shells": {"Zr 4d": {"electrons_per_atom": 3.1, "centre_eV": -1.76, "lower_mark_eV": -4.9, "upper_mark_eV": -0.4}, "Cu 3d": {"electrons_per_atom": 9.7, "centre_eV": -3.11, "lower_mark_eV": -3.8, "upper_mark_eV": -2.5}, "Au 5d": {"electrons_per_atom": 9.5, "centre_eV": -5.45, "lower_mark_eV": -6.3, "upper_mark_eV": -3.8}}, "states_at_the_fermi_level_per_eV_per_atom": 0.56, "mean_states_per_eV_per_atom_in_ranges_from_the_fermi_level": {"−1.5 to 0 eV": 0.81, "−0.3 to 0 eV": 0.55, "0 to 0.3 eV": 0.51, "0 to 1.5 eV": 0.66}, "shares_at_the_fermi_level_percent": {"Zr 4d": 64, "Cu 3d": 3, "Au 5d": 2, "the rest": 31}, "states_at_the_fermi_level_per_eV_per_atom_of_its_element": {"Zr 4d": 0.72, "Cu 3d": 0.057, "Au 5d": 0.051}}, "structure": {"cell": {"a": 4.886, "b": 4.833, "c": 6.362}, "sites": [["Zr", "2e", 0.25, 0, 0.1526], ["Zr", "2f", 0.25, 0.5, 0.8448], ["Cu", "2e", 0.25, 0, 0.6104], ["Au", "2f", 0.25, 0.5, 0.3837]], "relaxed_in": "r²SCAN", "starting_structure": "a calculated one from the Open Quantum Materials Database"}, "ground_state": {"method": "r²SCAN", "program": "our DFT code", "energy_above_hull_meV_per_atom": 45, "magnetic_order": "none"}, "notes_on_the_results": {"notes": ["Within 1.5 eV of the Fermi level the density of states, per eV and atom and averaged over about 0.1 eV, is highest (1.50) at +1.40 eV. Within 1.5 eV of the Fermi level it is lowest (0.33) at +0.75 eV."]}, "run_times": {"this_property": ["Our DFT code, r²SCAN single point with density of states (8 atoms, 336 k-points, 2,156-point k-mesh for the density of states): 37 s on 16 vCPUs (Intel Xeon)."]}}